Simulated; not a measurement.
{"formula": "K2CaZr(C2O4)4·8H2O", "space_group": "I-4", "property": "surface energy and band edges", "of": {"face": "(2 1 1)", "terminations": ["half a plane of O, with H (out of OH) at 0.10 Å, H (out of OH) at 0.38 Å, CO2H (out of CaCO3H2) at 0.56 Å, OH at 1.30 Å, ZrCO2H (out of ZrCO3H2) at 1.75 Å, 4 O (out of O4H) at 2.21 Å and 2 H at 2.54 Å beneath it as cut", "H (out of O4H), with H at 0.23 Å, OH (out of ZrCO3H2) at 0.40 Å, OH at 1.12 Å, CaOH (out of CaCO3H2) at 1.66 Å, O (out of OH) at 1.81 Å, O (out of OH) at 2.09 Å, half a plane of O at 2.24 Å and OH2 at 2.42 Å beneath it as cut"]}, "method": {"name": "r²SCAN+rVV10 on a slab", "program": "dft"}, "notes": ["The cut isn't flat, but goes round some atoms.", "The slab's two sides differ, so its energy and stress are their means, and any pair of numbers is in the order of the terminations.", "The slab is bare and stoichiometric. A learned potential (PET-OMat) chose its cut.", "The remaining notes are on the crystal's structure and ground state.", "The gap in r²SCAN+rVV10 is typically 20 to 30% too narrow, by our tests."], "caution": "Some of these results are doubtful; see the notes after them.", "values": {"mean_surface_energy_J_per_m2": null, "ionisation_energy_eV": null, "electron_affinity_eV": null}, "structure": {"cell": {"a": 11.294, "c": 8.66}, "sites": [["K", "2a", 0, 0, 0], ["K", "2c", 0, 0.5, 0.25], ["Ca", "2b", 0, 0, 0.5], ["Zr", "2d", 0, 0.5, 0.75], ["H", "8g", 0.0911, 0.2459, 0.2624], ["H", "8g", 0.0917, 0.7413, 0.9906], ["H", "8g", 0.1684, 0.7499, 0.1394], ["H", "8g", 0.1678, 0.2509, 0.1123], ["C", "8g", 0.0015, 0.2782, 0.5465], ["C", "8g", 0.0072, 0.7685, 0.7122], ["O", "8g", 0.0035, 0.2062, 0.4386], ["O", "8g", 0.005, 0.687, 0.8154], ["O", "8g", 0.0066, 0.3899, 0.5367], ["O", "8g", 0.016, 0.8755, 0.7341], ["O", "8g", 0.1469, 0.2951, 0.2057], ["O", "8g", 0.1478, 0.792, 0.044]], "relaxed_in": "r²SCAN+rVV10", "starting_structure": "a measured one from the Crystallography Open Database", "slab": {"atoms": 260, "thickness_A": 21.8, "surface_cell": {"a": 9.08, "b": 14.23, "gamma": 78.3}}}, "ground_state": {"method": "r²SCAN+rVV10", "program": "dft", "energy_above_hull_meV_per_atom": 35, "magnetic_order": "none"}, "notes_on_the_results": {"notes": ["As cut, the slab has an electric field inside, from a polar cut or from charge that passes between its sides, and it wasn't relaxed. Another termination of this face needn't have one. Such a field tilts a slab's levels, and makes its energy depend on its thickness. So its figures are unreliable, and none is given as a value.", "The cut breaks 3.2 Ca–O (2.39 to 2.47 Å), 2.4 K–O (2.70 to 2.78 Å) and 1.6 Zr–O (2.19 to 2.23 Å) bonds per nm², besides 7.1 H···O (1.82 to 1.91 Å) hydrogen bonds, for the two new faces together."], "on_the_method": {"known_error": "None applies, since it gives no value."}}, "run_times": {"this_property": ["The learned potential PET-OMat, first guess at the structure, which DFT may not use (52 atoms): 22 s on 4 vCPUs (AMD EPYC).", "The learned potential PET-OMat, screening and relaxations of candidate slabs, 7 runs: from 11 s (at most 128 atoms) to 19 min (at most 200 atoms, 7 faces) on 16 vCPUs, summing to 52 min.", "r²SCAN+rVV10 single point, 17 runs: from 13 s (52 atoms, 30 k-points) to 22 min (260 atoms, 24 k-points, cell with vacuum) on 16 vCPUs, summing to 65 min.", "r²SCAN+rVV10 relaxation in a fixed cell, 4 runs (4 k-points, cell with vacuum): from 52 s (104 atoms, 8 steps) to 7.4 min (260 atoms, 14 steps) on 16 vCPUs (Intel Xeon), summing to 14 min.", "r²SCAN+rVV10 single point with band energies, 3 runs: from 9 s (52 atoms, 3×3×3 k-mesh, bands at 1 k-point) to 4.5 min (260 atoms, 6 k-points, bands at 14 k-points, cell with vacuum) on 16 vCPUs, summing to 7.1 min.", "HSE06 single point with band energies (52 atoms, 3×3×3 k-mesh, bands at 1 k-point): 30 s on 16 vCPUs (AMD EPYC).", "HSE06 single point (104 atoms, 4 k-points, cell with vacuum): 3.5 min on 16 vCPUs (Intel Xeon).", "Together these used 38 vCPU-hours.", "These runs were for 6 cuts of its faces together."]}}